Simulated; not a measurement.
{"title": "Cu dissolved in Ta₂C", "series": ["Cu in conducting carbides, between the sites", "Cu in conducting carbides, on a metal's site", "Cu in conducting carbides, on a non-metal's site", "Guests in Ta₂C, between the sites", "Guests in Ta₂C, on the C site", "Guests in Ta₂C, on the Ta site"], "method": "Plane-wave PAW DFT in our DFT code, in a neutral periodic cell of the ideal crystal, of fixed size, at 0 K, with no zero-point energy or spin–orbit coupling. The learned potential PET-OMat-S 1.0 proposed starting structures, and gives none of the values. r²SCAN relaxed them with quicker settings: a 2×2×2 k-mesh, a smearing of 0.2 eV, coarser grids, larger cores for a host's late metals, and plane waves that fade out around 390 eV. r²SCAN's energies are single points at those structures, on a 6×6×6 mesh (interpolated from a coarser one) with that cutoff at 450 eV and a search for lower electronic and magnetic states, and are extrapolated from a smearing of 0.1 eV to none. PBEsol, RPBE and optB86b-vdW gave single points on the coarse mesh, with spin only where r²SCAN has moments and with those structures stretched to each one's own lattice, and take r²SCAN's correction for the mesh. Tantalum has 13 valence electrons.", "definitions": "A solution energy is that of putting one guest atom in the crystal, and is positive where that costs energy. The guest comes from face-centred cubic Cu. A removed host atom goes to a reservoir at either of two limits. Each is where the host meets that pure element (body-centred cubic Ta; diamond) or, if that comes first, where the other element's vacancies cost nothing. Each method has its own limits, which are named as in r²SCAN. These are outer bounds, which ignore antisites, the host's other compounds and any that the guest would form. A relaxation volume is by how much the defect would swell the crystal at a fixed shape (which the bulk modulus also assumes), from the cell's pressure. The strain energy is roughly what that swelling would take off the solution energy, and hasn't been taken off. A route's highest saddle includes the making of any vacancy, and so is its activation energy in equilibrium, along its easiest direction. Routes and sites that aren't listed aren't compared, and may be lower.", "known_errors": "These solution energies haven't been checked against measurements. Interstitials' barriers in compounds haven't been checked against measurements. In compounds, activation energies were on average 51% off the measured ones, and 9 of 10 were too high. That misses our mark for the values. In tests, a final mesh 1.6 times as dense moved 9 solution energies by 0.03 eV on average (0.9% of their size, and 0.06 eV at most). Cells of twice the size moved 15 solution energies by 0.05 eV on average (1.4% of their size, and 0.19 eV at most). VASP in our DFT code's place moved 9 solution energies by 0.01 eV on average (0.3% of their size, and 0.03 eV at most).", "host": {"name": "Ta₂C", "structure": "anti-CdI₂ type", "space_group": "P-3m1 (164)", "r²SCAN lattice constants, Å": [3.11, 3.11, 4.942], "r²SCAN bulk modulus, GPa": 270, "supercell": "108 sites, at least 11.85 Å from their images", "formation energy, eV per atom": {"r²SCAN": -0.73, "PBEsol": -0.67, "RPBE": -0.66, "optB86b-vdW": -0.66}, "r²SCAN mean Bader charges, e": {"Ta": 1.0, "C": -2.01}, "r²SCAN chemical potentials, in eV from the pure elements'": {"Ta-rich": {"Ta": 0.0, "C": -2.19}, "C-rich": {"Ta": -1.1, "C": 0.0}}}, "sites": {"on the Ta site": {"solution energy, eV": {"against pure Ta": {"r²SCAN": 3.47, "PBEsol": 3.48, "RPBE": 3.3, "optB86b-vdW": 3.38}, "Ta-rich": {"r²SCAN": 3.47, "PBEsol": 3.48, "RPBE": 3.3, "optB86b-vdW": 3.38}, "C-rich": {"r²SCAN": 2.38, "PBEsol": 2.48, "RPBE": 2.31, "optB86b-vdW": 2.38}}, "agreement": "r²SCAN, PBEsol, RPBE and optB86b-vdW put its value against pure Ta from 3.30 to 3.48 eV, a spread of 5% of r²SCAN's value.", "in r²SCAN": {"guest's nearest atoms' distances, Å": {"C": [2.32, 2.32, 2.32], "Ta": [2.91, 2.91, 2.91]}, "guest's moment, μB": 0.0, "relaxation volume, Å³": -2.7, "those distances in the perfect crystal, Å": {"C": [2.19, 2.19, 2.19]}, "guest's distance from the site, Å": 0.14, "largest move of a host atom, Å": 0.06, "strain energy of the fixed cell, eV": 0.0, "atoms around the guest (x y z from it, Å)": "C 0.00 1.83 1.42; C 1.59 -0.92 1.42; C -1.59 -0.92 1.42; Ta 1.55 0.90 -2.29; Ta -1.55 0.90 -2.29; Ta 0.00 -1.79 -2.29; Ta 3.06 -0.01 0.15; Ta 1.52 2.66 0.15; Ta 1.54 -2.64 0.15; Ta -1.52 2.66 0.15; Ta -1.54 -2.64 0.15; Ta -3.06 -0.01 0.15; Ta 1.52 0.88 2.62; Ta 0.00 -1.76 2.62; Ta -1.52 0.88 2.62"}}, "on the C site": {"solution energy, eV": {"against pure C": {"r²SCAN": 5.99, "PBEsol": 5.87, "RPBE": 5.84, "optB86b-vdW": 5.79}, "Ta-rich": {"r²SCAN": 3.8, "PBEsol": 3.87, "RPBE": 3.85, "optB86b-vdW": 3.8}, "C-rich": {"r²SCAN": 5.99, "PBEsol": 5.87, "RPBE": 5.84, "optB86b-vdW": 5.79}}, "agreement": "r²SCAN, PBEsol, RPBE and optB86b-vdW put its value against pure C from 5.79 to 5.99 eV, a spread of 3% of r²SCAN's value.", "in r²SCAN": {"guest's nearest atoms' distances, Å": {"Ta": [2.36, 2.36, 2.36, 2.36, 2.36, 2.36]}, "guest's Bader charge, e": -1.27, "guest's Bader volume, Å³": 14.0, "guest's moment, μB": 0.0, "relaxation volume, Å³": 9.8, "those distances in the perfect crystal, Å": {"Ta": [2.19, 2.19, 2.19, 2.19, 2.19, 2.19]}, "guest's distance from the site, Å": 0.0, "largest move of a host atom, Å": 0.18, "strain energy of the fixed cell, eV": 0.05, "atoms around the guest (x y z from it, Å)": "Ta -1.68 0.97 -1.35; Ta -1.68 -0.97 1.36; Ta 1.68 -0.97 1.35; Ta 0.00 1.94 1.35; Ta 0.00 -1.94 -1.36; Ta 1.68 0.97 -1.35; C -3.13 0.00 0.00; C -1.56 -2.71 0.00; C 1.57 -2.71 0.00; C -1.56 2.71 0.00; C 3.13 0.00 0.00; C 1.57 2.71 0.00"}}, "added, as an interstitial": {"solution energy, eV": {"r²SCAN": 4.3, "PBEsol": 4.04, "RPBE": 4.19, "optB86b-vdW": 4.1}, "agreement": "r²SCAN, PBEsol, RPBE and optB86b-vdW put it from 4.04 to 4.30 eV, a spread of 6% of r²SCAN's value.", "in r²SCAN": {"form": "The guest lies off the sites, 2.17 Å from the nearest.", "guest's nearest atoms' distances, Å": {"Ta": [2.34, 2.34, 2.34, 2.34, 2.34, 2.34], "C": [2.52, 2.52]}, "guest's Bader charge, e": -1.44, "guest's Bader volume, Å³": 14.0, "guest's moment, μB": 0.0, "relaxation volume, Å³": 15.1, "atoms around the guest (x y z from it, Å)": "Ta 0.00 1.92 -1.33; Ta -1.67 0.96 1.33; Ta 1.67 0.96 1.33; Ta -1.67 -0.97 -1.33; Ta 1.67 -0.97 -1.33; Ta 0.00 -1.93 1.33; C 0.00 0.00 -2.52; C 0.00 0.00 2.52", "strain energy of the fixed cell, eV": 0.13}}}, "compared": {"Ta-rich": {"lowest of these sites": {"r²SCAN": "Ta site", "PBEsol": "Ta site", "RPBE": "Ta site", "optB86b-vdW": "Ta site"}, "each route's highest saddle over the guest on its lowest site, eV": {"as an interstitial": {"r²SCAN": 4.02, "PBEsol": 3.85, "RPBE": 4.04, "optB86b-vdW": 3.89}, "by Ta vacancies": {"r²SCAN": 7.97, "PBEsol": 7.86, "RPBE": 7.37, "optB86b-vdW": 7.66}}, "lowest of these routes": {"r²SCAN": "as an interstitial", "PBEsol": "as an interstitial", "RPBE": "as an interstitial", "optB86b-vdW": "as an interstitial"}}, "C-rich": {"lowest of these sites": {"r²SCAN": "Ta site", "PBEsol": "Ta site", "RPBE": "Ta site", "optB86b-vdW": "Ta site"}, "each route's highest saddle over the guest on its lowest site, eV": {"as an interstitial": {"r²SCAN": 5.12, "PBEsol": 4.85, "RPBE": 5.03, "optB86b-vdW": 4.89}, "by Ta vacancies": {"r²SCAN": 6.87, "PBEsol": 6.86, "RPBE": 6.38, "optB86b-vdW": 6.67}}, "lowest of these routes": {"r²SCAN": "as an interstitial", "PBEsol": "as an interstitial", "RPBE": "as an interstitial", "optB86b-vdW": "as an interstitial"}}}, "run_times": ["r²SCAN relaxation of the perfect supercell, in our DFT code (108 atoms): 64 s on 16 vCPUs (AMD EPYC).", "r²SCAN single points at the full cutoff, on the fine mesh with a search for lower electronic states, and on the coarse mesh, in our DFT code, 7 runs (108 to 109 atoms): 654 to 947 s each on 16 vCPUs (AMD EPYC).", "single points in PBEsol, RPBE, optB86b-vdW, in our DFT code, 4 runs (108 to 109 atoms): 95 to 581 s each on 8 vCPUs (AMD EPYC).", "relaxations of a reference crystal or molecule in each functional, in our DFT code, 8 runs (1 to 8 atoms): 5 to 25 s each on 8 vCPUs (AMD EPYC).", "a search for single sites' forms with the learned potential PET-OMat-S 1.0, which only proposes structures, 2 runs (108 atoms): 61 to 72 s each on 4 vCPUs (Intel Xeon).", "r²SCAN relaxations of one site, in our DFT code, 2 runs (108 atoms): 59 to 99 s each on 8 vCPUs (AMD EPYC).", "a search for forms and paths with the learned potential PET-OMat-S 1.0, which only proposes structures (109 atoms): 761 s on 8 vCPUs (AMD EPYC).", "a stretch of the search for the lowest path, which is many r²SCAN relaxations and elastic bands, in our DFT code, 2 runs (109 atoms): 914 to 2,919 s each on 16 vCPUs (AMD EPYC).", "single points in HSE06, in our DFT code (109 atoms): 57 s on one H200."]}